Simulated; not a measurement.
{"property": "how strain changes a hop's barrier", "host": "θ-Al2O3", "formula": "Al2O3", "defect": "an interstitial Sn", "symbol": "Sn_i", "method": "Plane-wave PAW DFT, in a supercell of 190 sites with one k-point away from Γ, Gaussian smearing of 0.01 eV and no symmetry, at 0 K and without vibrations, dispersion or spin–orbit coupling. The starts are the lowest form and the highest saddle of the lowest path for long-range travel that a search with elastic bands had found in r²SCAN, without strain and with an older build. r²SCAN relaxed the atoms to 0.005 eV/Å without strain, and to 0.01 at each strain of the series. The saddle, to twice those forces, came from a minimum-mode search that tested its curvature and order once but not its ends, and was mostly followed by relaxations across that mode and our own Newton steps along it. HSE06 and PBEsol each moved the atoms again, without strain. Each method has its own lattice and elastic constants, and its cutoff's middle is 570 eV in r²SCAN, 510 eV in HSE06 and 510 eV in PBEsol. Each relaxed cell was searched for lower electronic states. A strained one starts from the unstrained structure and magnetic order, so another form may come lower under strain. Dipoles come from the stress less the perfect supercell's, averaged over the defect's own symmetry.", "known_error": "This kind missed its check against measurements. The main methods missed five measured migration volumes, all small, by 93% of their mean size on average. Only one was in a host with a gap, germanium, where r²SCAN has the right sign but over twice the size. No saddle's anisotropy was checked. A migration volume can depend on the supercell's size, mostly in oxides and Ge. In r²SCAN a larger supercell changed 13 of 77 migration volumes by over 10% and 0.5 Å³, with a median of 19% among those. Ten of them were among the 32 in oxides, and two among the five in Ge.", "definitions": "Strain and stress are positive in tension. The conventional cell's a lies along x and its b in the plane of x and y, and tensors are listed as xx, yy, zz, yz, xz and xy. The elastic dipole is minus the formation energy's slope in the strain, with the atoms' chemical potentials fixed. The relaxation volume is that energy's slope in the pressure, where 1 Å³ is 6.24 meV/GPa. It's the crystal's change of volume at a fixed number of sites. An atom's listed neighbours are only its nearest, and may leave out bonds that are over about a tenth longer. The barrier is the saddle's energy over the lowest form's, which needn't lie beside it, and leaves out the defect's formation. The migration dipole is the saddle's less the mean over the lowest form's orientations, and a positive migration volume means that pressure raises the barrier. Under biaxial strain the crystal is a film on the named plane with a free face, and under uniaxial stress a bar along the named direction with free sides, both by linear elasticity.", "notes": ["Another form lay within 0.15 eV of the lowest, and could fall below it under strain.", "This charge needn't be the stable one at a given Fermi level.", "Without strain, one such path runs only along one line, or any equivalent one, and the search found none as low that spreads further.", "At a biaxial strain of +2% in r²SCAN, the saddle may have changed its form, as an atom moved 0.34 Å and its energy is 23 meV higher than the stresses account for."], "host_crystal": {"space_group": "C2/m", "a_b_c_Å": {"r²SCAN": [11.809, 2.91, 5.621], "HSE06": [11.802, 2.908, 5.615], "PBEsol": [11.814, 2.919, 5.635]}, "β_in_r²SCAN_degrees": 104.1, "volume_per_atom_Å3": {"r²SCAN": 9.37, "HSE06": 9.35, "PBEsol": 9.42}, "bulk_modulus_GPa": {"r²SCAN": 203, "HSE06": 203, "PBEsol": 190}, "elastic_constants_in_r²SCAN_GPa": {"C11": 298, "C12": 123, "C13": 147, "C15": -30, "C22": 428, "C23": 71, "C25": 16, "C33": 444, "C35": 17, "C44": 83, "C46": 23, "C55": 113, "C66": 133}, "band_gap_eV": {"r²SCAN": 5.57, "HSE06": 6.6, "PBEsol": 4.55}, "gap_under_pressure_meV_per_GPa": {"r²SCAN": 44.9, "HSE06": 45.4, "PBEsol": 44.9}}, "lowest_form": {"charge": 0, "net_spin_μB": 0, "structure_in_r²SCAN": {"point_group_within_0.1_Å": "m", "in_words": "One Sn lies between the sites, with 1 O at 2.04 Å, 2 O at 2.29 to 2.30 Å, 1 Al at 2.42 Å, 2 Al at 2.57 to 2.58 Å and 1 Al at 2.77 Å. One O lies between the sites, with 2 Al at 1.82 Å, 1 Sn at 2.04 Å and 1 Al at 2.05 Å. A site of O, which in the perfect crystal has 3 neighbours at a mean 1.83 Å, is empty, with 2 Al at 2.12 to 2.13 Å and 1 Al at 2.52 Å from its middle. The host's other largest moves are Al by 0.77 Å, O by 0.37 Å, Al by 0.32 Å and Al by 0.32 Å.", "nearest_atoms_Å": ["O -0.85 0.00 0.49", "Sn 0.91 0.00 -0.55", "Al -0.57 1.54 1.43", "Al -0.57 -1.54 1.43", "Al -2.90 0.00 0.58", "O 2.54 -1.46 -1.23", "O 2.53 1.47 -1.24", "Al -0.65 0.00 -2.40", "Al 2.73 1.37 0.64", "Al 2.74 -1.37 0.64", "O 0.92 0.01 -3.27", "Al 2.87 0.01 -2.51"]}, "Bader_charges_and_volumes_in_r²SCAN": "Sn -0.02 e and 19.6 Å³; O -1.64 e and 11.2 Å³; the perfect host's Al +2.59 e and 3.3 Å³; the perfect host's O -1.73 e and 13.4 Å³", "elastic_dipole_eV": {"r²SCAN": [35.3, 18.1, 55.0, 0.0, -6.2, 0.0], "HSE06": [34.8, 17.5, 54.5, 0.0, -6.2, 0.0], "PBEsol": [33.1, 16.7, 49.8, 0.0, -5.8, 0.0]}, "relaxation_volume_Å3": {"r²SCAN": 27.6, "HSE06": 27.2, "PBEsol": 26.9}}, "saddle": {"charge": 0, "net_spin_μB": 0, "structure_in_r²SCAN": {"point_group_within_0.1_Å": "-1", "in_words": "One Sn lies between the sites, with 2 O at 2.10 Å, 2 Al at 2.43 Å and 4 Al at 2.78 to 2.86 Å. One O has 2 Al at 1.77 to 1.84 Å and 1 Sn at 2.10 Å, and lies 0.63 Å from a site of O, which in the perfect crystal has 3 neighbours at a mean 1.83 Å. The host's other largest moves are O by 0.63 Å, Al by 0.51 Å, Al by 0.51 Å and Al by 0.38 Å.", "nearest_atoms_Å": ["O 0.87 -0.37 -0.47", "Sn -0.87 0.37 0.47", "Al 0.76 -1.88 -1.38", "Al 0.89 1.11 -1.55", "O -2.60 1.11 1.39", "Al 0.85 -0.27 2.07", "Al -2.58 1.00 -1.14", "Al -2.63 -0.37 2.48", "Al -2.45 -1.73 -0.65", "Al 0.71 2.47 1.58"]}, "Bader_charges_and_volumes_in_r²SCAN": "Sn -0.02 e and 19.5 Å³; O -1.62 e and 11.8 Å³", "elastic_dipole_eV": {"r²SCAN": [40.3, 16.8, 63.2, -3.3, -5.9, -1.4], "HSE06": [39.8, 16.6, 63.4, -3.3, -5.8, -1.1], "PBEsol": [36.7, 16.5, 54.4, -3.0, -4.8, -1.6]}, "relaxation_volume_Å3": {"r²SCAN": 30.7, "HSE06": 30.5, "PBEsol": 29.2}}, "hop": {"largest_moves_between_its_ends": "Sn by (-0.5, 1.4, 0.0) Å", "barrier_eV": {"r²SCAN": 0.51, "HSE06": 0.49, "PBEsol": 0.51}, "migration_dipole_eV": {"r²SCAN": [5.0, -1.3, 8.2, -3.3, 0.2, -1.4], "HSE06": [5.0, -0.9, 8.9, -3.3, 0.3, -1.1], "PBEsol": [3.6, -0.2, 4.6, -3.0, 1.0, -1.6]}, "migration_volume_Å3": {"r²SCAN": 3.1, "HSE06": 3.3, "PBEsol": 2.3}, "slopes_of_the_barrier": {"meV_per_%_of_biaxial_strain": {"(0 0 1)": {"r²SCAN": 3, "HSE06": 3, "PBEsol": -12}}, "meV_per_%_of_strain_under_uniaxial_stress": {"[1 0 0]": {"r²SCAN": -29, "HSE06": -26, "PBEsol": -25}}}, "classical_rates_with_an_assumed_prefactor_of_1e13_per_s": {"at_400_°C": {"log10_of_hops_per_s": {"r²SCAN": 9.2, "HSE06": 9.3, "PBEsol": 9.2}, "factor_at_1_GPa_of_pressure": {"r²SCAN": 0.72, "HSE06": 0.7, "PBEsol": 0.78}, "range_of_the_methods_in_decades": 0.1}}}, "agreement_of_the_methods": "Each of the defect's volumes and slopes has 3 methods. Of the 5 that aren't close to zero, they differ on the sign of 1 (the biaxial slope for the barrier on (0 0 1)), and their range is a median 15% of the largest size.", "series_in_r²SCAN": {"hydrostatic_pressure": {"volume_change_%": [-1.5, 0.0, 1.5], "pressure_GPa": [3.14, 0.0, -2.97], "lowest_form": {"change_in_formation_energy_meV": [532, 0, -520], "mean_distance_from_Sn_to_its_1_nearest_O_Å": [2.035, 2.042, 2.048]}, "saddle": {"change_in_formation_energy_meV": [586, 0, -582], "mean_distance_from_Sn_to_its_2_nearest_O_Å": [2.102, 2.103, 2.106]}, "barrier_eV": [0.56, 0.506, 0.443]}, "biaxial_strain_on_(0 0 1)": {"strain_%": [-2.0, -1.0, 0.0, 1.0, 2.0], "stress_GPa": [-8.51, -4.3, 0.0, 4.27, 8.45], "volume_change_per_unit_strain": 1.5, "lowest_form": {"change_in_formation_energy_meV": [540, 256, 0, -239, -470], "mean_distance_from_Sn_to_its_1_nearest_O_Å": [2.017, 2.029, 2.042, 2.057, 2.073]}, "saddle": {"change_in_formation_energy_meV": [545, 254, 0, -236, -526], "mean_distance_from_Sn_to_its_2_nearest_O_Å": [2.081, 2.092, 2.103, 2.118, 2.143]}, "barrier_eV": [0.51, 0.504, 0.506, 0.508, 0.449]}, "uniaxial_stress_along_[1 0 0]": {"strain_%": [-1.0, 0.0, 1.0], "stress_GPa": [-2.09, 0.0, 2.14], "volume_change_per_unit_strain": 0.45, "lowest_form": {"change_in_formation_energy_meV": [122, 0, -114], "mean_distance_from_Sn_to_its_1_nearest_O_Å": [2.037, 2.042, 2.045]}, "saddle": {"change_in_formation_energy_meV": [147, 0, -148], "mean_distance_from_Sn_to_its_2_nearest_O_Å": [2.109, 2.103, 2.102]}, "barrier_eV": [0.53, 0.506, 0.472]}}, "run_times": ["r²SCAN relaxation and search for lower states of the perfect supercell, in the DFT code (190 atoms): 121 s on 8 vCPUs (AMD EPYC).", "r²SCAN relaxation and search for lower states, in the DFT code (191 atoms): 289 s on 8 vCPUs (AMD EPYC 9755).", "r²SCAN relaxations and searches for lower states under strain of the perfect supercell, in the DFT code, 3 runs (190 atoms): 175 to 450 s each on 8 vCPUs (AMD EPYC).", "r²SCAN relaxations and searches for lower states under strain, in the DFT code (191 atoms): 2,491 s on 8 vCPUs (AMD EPYC 9755).", "r²SCAN saddle search and search for lower states, in the DFT code (191 atoms): 755 s on 8 vCPUs (AMD EPYC 9755).", "r²SCAN saddle searches and searches for lower states under strain, in the DFT code (191 atoms): 2,030 s on 8 vCPUs (AMD EPYC 9755).", "HSE06 relaxation and search for lower states of the perfect supercell, in the DFT code (190 atoms): 25 s on one H200.", "HSE06 relaxation and search for lower states, in the DFT code (191 atoms): 27 s on one H100.", "HSE06 saddle search and search for lower states, in the DFT code (191 atoms): 27 s on one H100.", "PBEsol relaxation and search for lower states of the perfect supercell, in the DFT code (190 atoms): 55 s on 8 vCPUs (AMD EPYC).", "PBEsol relaxation and search for lower states, in the DFT code (191 atoms): 137 s on 8 vCPUs (AMD EPYC 9755).", "PBEsol saddle search and search for lower states, in the DFT code (191 atoms): 101 s on 8 vCPUs (AMD EPYC 9755)."]}